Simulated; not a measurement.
{"reaction": "InMe2(NH2) → InMe(NH2) + Me", "what": "Loss of Me from amidodimethylindium as a radical, in the gas", "ligands": {"Me": "methyl", "NH2": "amido"}, "about": "Each species is calculated as one uncharged molecule in vacuum, in its lowest form found, whatever its form in a real solid, liquid or vapour. Molecules are chosen to fill series, and some have never been made.", "series": ["Loss of Me from MMe2(NH2) as a radical, in the gas", "Loss of X from In(NH2)X2 as a radical, in the gas", "Loss of Me from InMe2Z as a radical, in the gas", "Loss of Me from InMeₙ(NH2)₃₋ₙ as a radical, in the gas"], "method": {"program": "The DFT code, in Gaussian basis sets, with all electrons and scalar relativity (X2C).", "structures": "Shapes, conformers and spins were searched with the learned potential OrbMol-v2. The lowest few of each spin were then relaxed in PBE0-D3(BJ), which also gave the harmonic vibrations. That used x2c-TZVPPall on C and H, and the energies' basis on other atoms.", "energies": "Single points on those structures, each with a search for lower electronic states, in x2c-TZVPPall (quadruple zeta from K on) with added diffuse functions, and with no counterpoise correction. Open shells are unrestricted, and so is a singlet where that lowers it. Each species has the spin that is lowest in ωB97M-V, which is the main method. ωB97M(2) is a double hybrid.", "CCSD(T)": "On restricted Hartree–Fock orbitals, in x2c-TZVPPall, plus MP2's change on going to x2c-QZVPPall with added diffuse functions. Hf to Hg instead have cc-pwCVTZ-PP and cc-pwCVQZ-PP, with core potentials. The valence is correlated, with any shells just under it, and the rest is frozen. It isn't extrapolated to a complete basis.", "thermal_terms": "An ideal gas at 1 bar, of rigid rotors with PBE0-D3(BJ)'s unscaled harmonic vibrations. The entropy of modes under about 100 cm⁻¹ is damped by Grimme's formula. Only one conformer counts, so entropies and free energies of floppy molecules are rough. All the methods share these terms, and the spin–orbit shift.", "charges_and_bond_orders": "Intrinsic charges and spin populations come from the DFT code's own form of intrinsic atomic orbitals, and bond orders are Wiberg–Mayer indices in similar orbitals.", "spin_orbit_coupling": "Its shift is that of self-consistent two-component PBE0, in a triple-zeta basis with spin–orbit core potentials on heavy atoms. A light degenerate radical has its first-order lowering instead, and a free F, Cl or Br atom has its hydride's shift plus that lowering (an atom's from the DFT code's built-in PBE atom)."}, "check_against_measurements": "This reaction counts as unchecked, as the check had too few cases like it. On 36 measured main-group bond enthalpies (nearly all to H, halogens or alkyls, and none of them to Ga or In), ωB97M-V is off by a mean of 10 kJ/mol (3.1%), and passes the marks that were set beforehand.", "check_of_the_search": "Of 139 random reactions that were searched again, with 2.5 times the effort and other random starts, 0 of 263 species and 2 of 32 saddles came out over 4 kJ/mol lower. The largest fall in a barrier was 41 kJ/mol (13%). The reaction enthalpies moved by a mean of 0.1 kJ/mol (0.04%). That leaves out 1 whose repeat hadn't ended.", "products_less_reactants": {"enthalpy_at_298_K_kJ_per_mol": {"ωB97M-V": 272.8, "PBE0-D3(BJ)": 259.0, "r²SCAN-D4": 240.3, "ωB97M(2)": 272.6, "CCSD(T)": 267.9}, "agreement": "The 5 values agree on its sign. They span 32 kJ/mol, or 12% of ωB97M-V's.", "its_parts_kJ_per_mol": {"ωB97M-V electronic energy": 286.7, "spin–orbit shift": 0.0, "PBE0-D3(BJ) zero-point energy": -17.2, "heating to 298 K": 3.3}, "PBE0-D3(BJ)_entropy_at_298_K_J_per_mol_K": 158, "ωB97M-V_Gibbs_energy_at_1_bar_kJ_per_mol": {"298 K": 226, "500 K": 191, "700 K": 157}, "D3(BJ)_dispersion's_part_of_PBE0's_value_kJ_per_mol": 4.6}, "the_broken_bond_in_PBE0-D3(BJ)": {"ligand": "Me", "distances_Å": {"In–C": 2.149}, "bond_order": 0.86, "relaxed_force_constant_N_per_m": 194, "ligand's_intrinsic_charge_e": -0.32, "ligand's_Bader_charge_e": -0.38, "electronic_energy_to_part_the_unrelaxed_fragments_kJ_per_mol": 307, "their_relaxation_afterwards_kJ_per_mol": {"the rest": -2, "the ligand": -33}}, "ceilings_on_the_rate": {"method": "A rough ceiling, as no path was searched: the equilibrium constant, times the rate at which the two products would rejoin if every collision of hard spheres 5 Å across did so, and at most kT/h. A barrier to rejoining, a change of spin or the need to line up makes the real rate lower, perhaps by powers of ten. It's the forward rate alone, in the high-pressure limit, so a small molecule at a reactor's pressure can be far slower, and a surface far faster. The rates aren't checked against measurements, and an error of 10 kJ/mol changes one 8-fold at 300 °C. The methods share their entropies, whose error can be tenfold too, and isn't in the spread.", "200 °C": {"log10_of_the_rate_per_s": {"ωB97M-V": -11.6, "PBE0-D3(BJ)": -10.1, "r²SCAN-D4": -8.0, "ωB97M(2)": -11.6, "CCSD(T)": -11.1}, "spread_across_methods_in_powers_of_ten": 3.6, "in_ωB97M-V": {"set_by": "the products' parting", "ΔH_kJ_per_mol": 273, "log10_of_the_prefactor_of_exp(−ΔH/RT)_per_s": 18.5}}, "300 °C": {"log10_of_the_rate_per_s": {"ωB97M-V": -6.3, "PBE0-D3(BJ)": -5.1, "r²SCAN-D4": -3.4, "ωB97M(2)": -6.3, "CCSD(T)": -5.9}, "spread_across_methods_in_powers_of_ten": 3.0, "in_ωB97M-V": {"set_by": "the products' parting", "ΔH_kJ_per_mol": 272, "log10_of_the_prefactor_of_exp(−ΔH/RT)_per_s": 18.5}}, "400 °C": {"log10_of_the_rate_per_s": {"ωB97M-V": -2.6, "PBE0-D3(BJ)": -1.5, "r²SCAN-D4": -0.1, "ωB97M(2)": -2.6, "CCSD(T)": -2.2}, "spread_across_methods_in_powers_of_ten": 2.5, "in_ωB97M-V": {"set_by": "the products' parting", "ΔH_kJ_per_mol": 271, "log10_of_the_prefactor_of_exp(−ΔH/RT)_per_s": 18.5}}}, "species": [{"species": "InMe2(NH2)", "name": "amidodimethylindium", "formula": "C2H8InN", "spin": "singlet", "starts_relaxed": {"by the learned potential": 24, "by DFT, until clearly higher": 1}, "in_PBE0-D3(BJ)": {"bonds_to_the_centre": [{"ligand": "Me", "count": 2, "distances_Å": {"In–C": 2.149}, "bond_order": 0.86, "relaxed_force_constant_N_per_m": 194, "ligand's_intrinsic_charge_e": -0.32}, {"ligand": "NH2", "count": 1, "distances_Å": {"In–N": 2.024}, "bond_order": 0.97, "relaxed_force_constant_N_per_m": 280, "ligand's_intrinsic_charge_e": -0.4}], "angles_degrees": {"C–In–C": [133], "C–In–N": [114]}, "centre's_charge_e": {"intrinsic": 1.03, "Bader": 1.35}, "dipole_moment_D": 0.43, "highest_filled_level_eV": -6.58, "orbital_gap_eV": 6.01, "zero_point_energy_kJ_per_mol": 249.8, "entropy_at_298_K_J_per_mol_K": 380, "strongest_harmonic_infrared_bands_[cm⁻¹,km/mol]": [[166, 47], [526, 40], [592, 93], [725, 54], [739, 47]], "atoms_Å": "In 0.000 0.000 0.000; C -0.190 -1.959 -0.862; H -1.208 -2.338 -0.782; H 0.094 -1.927 -1.915; H 0.481 -2.651 -0.351; C -1.341 1.213 1.161; H -1.426 2.202 0.711; H -0.945 1.332 2.171; H -2.332 0.767 1.225; N 1.791 0.876 -0.352; H 2.546 0.448 -0.861; H 2.064 1.782 -0.010"}}, {"species": "InMe(NH2)", "name": "amido(methyl)indium", "formula": "CH5InN", "spin": "doublet", "⟨S²⟩_in_ωB97M-V": 0.755, "starts_relaxed": {"by the learned potential": 24, "by DFT, until clearly higher": 3}, "in_PBE0-D3(BJ)": {"bonds_to_the_centre": [{"ligand": "Me", "count": 1, "distances_Å": {"In–C": 2.198}, "bond_order": 0.88, "relaxed_force_constant_N_per_m": 145, "ligand's_intrinsic_charge_e": -0.28}, {"ligand": "NH2", "count": 1, "distances_Å": {"In–N": 2.05}, "bond_order": 0.99, "relaxed_force_constant_N_per_m": 195, "ligand's_intrinsic_charge_e": -0.39}], "angles_degrees": {"C–In–N": [115]}, "centre's_charge_e": {"intrinsic": 0.67, "Bader": 0.89}, "centre's_intrinsic_spin_population": 0.71, "dipole_moment_D": 0.83, "highest_filled_level_eV": -5.3, "orbital_gap_eV": 2.77, "zero_point_energy_kJ_per_mol": 154.5, "entropy_at_298_K_J_per_mol_K": 344, "strongest_harmonic_infrared_bands_[cm⁻¹,km/mol]": [[227, 46], [338, 86], [559, 78], [714, 39], [1535, 15]], "atoms_Å": "In 0.000 0.000 0.000; C -0.741 1.416 -1.509; H -1.733 1.773 -1.239; H -0.052 2.259 -1.560; H -0.770 0.896 -2.467; N 1.037 -1.603 -0.747; H 1.557 -2.207 -0.127; H 1.548 -1.503 -1.613"}}, {"species": "Me", "name": "methyl radical", "formula": "CH3", "smiles": "[CH3]", "spin": "doublet", "⟨S²⟩_in_ωB97M-V": 0.753}], "run_times": ["search over shapes, conformers and spins, with the learned potential OrbMol-v2, 3 runs (4 to 12 atoms): 14 to 36 s each on 4 vCPUs (AMD EPYC).", "PBE0-D3(BJ) relaxations and vibrations, in the DFT code, 3 runs (4 to 12 atoms): 14 to 225 s each on 4 vCPUs (AMD EPYC, Intel Xeon).", "single points in four functionals, with PBE0's charges and bond orders, in the DFT code, 3 runs (4 to 12 atoms): 15 to 79 s each on 4 vCPUs (AMD EPYC).", "PBE0 single points without and with spin–orbit coupling, in the DFT code, 3 runs (4 to 12 atoms): 3 to 24 s each on 4 vCPUs (AMD EPYC).", "CCSD(T) in a triple-zeta basis, and MP2 in a quadruple-zeta one, in the DFT code (12 atoms): 18 s on 16 vCPUs (AMD EPYC).", "CCSD(T) in a triple-zeta basis, and MP2 in a quadruple-zeta one, in the DFT code (8 atoms): 54 s on 8 vCPUs (AMD EPYC).", "CCSD(T) in a triple-zeta basis, and MP2 in a quadruple-zeta one, in the DFT code (4 atoms): 4 s on 4 vCPUs (AMD EPYC).", "PBE0-D3(BJ) single points of the two unrelaxed fragments, in the DFT code (8 atoms): 7 s on 4 vCPUs (AMD EPYC)."]}